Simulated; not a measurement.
{"formula": "CsAg5Te3", "space_group": "P4_2/mnm", "property": "point defect", "of": {"defect": "Sr on Ag's site", "site": ["Ag", "4g", 0.1802, 0.8198, 0]}, "method": {"name": "HSE06 supercell at one k-point, with the atoms held where r²SCAN+rVV10 left them after a search in PBEsol, and corrected for its size", "program": "VASP 6.6.1, with our DFT code for the band gap and the permittivities, and pydefect 0.10.1 for the correction"}, "notes": ["Only the nearest neighbours are listed, so longer bonds may be left out.", "A shallow level's depth isn't the hybrid's own, since the model takes its mass and permittivity from the study in r²SCAN.", "The remaining notes are on the crystal's structure and ground state.", "The ground state's band edges weren't searched for again with spin–orbit coupling, so its gap with that may be too wide. The ground state's two gaps alone don't show whether spin–orbit coupling has inverted the bands.", "r²SCAN+rVV10 puts Cu's and Ag's filled d levels too high, so such a compound's gap is typically 0.6 to 1.1 eV too narrow, and can close."], "caution": "Some of these results are doubtful; see the notes after them.", "values": {"host_band_gap_eV": 0.52, "stable_charges": [1, 0], "transition_levels": [{"charges": "+1/0", "above_valence_band_eV": 0.51, "below_conduction_band_eV": 0.01, "kind": "shallow donor"}]}, "structure": {"cell": {"a": 14.619, "c": 4.547}, "sites": [["Cs", "4f", 0.1114, 0.1114, 0], ["Ag", "4g", 0.1802, 0.8198, 0], ["Ag", "8i", 0.0143, 0.3977, 0], ["Ag", "8i", 0.211, 0.415, 0], ["Te", "4f", 0.3998, 0.3998, 0], ["Te", "8i", 0.1765, 0.6146, 0]], "relaxed_in": "r²SCAN+rVV10", "starting_structure": "a measured one from the Crystallography Open Database"}, "ground_state": {"method": "r²SCAN+rVV10", "program": "our DFT code", "energy_above_hull_meV_per_atom": 0, "magnetic_order": "none"}, "notes_on_the_results": {"notes": ["Charges from +1 to −1 were calculated, in a supercell of 108 atoms whose images lie 13.6 Å apart. There, at one mean-value k-point, away from Γ, VASP relaxed ten defect structures with PBEsol, and then, with r²SCAN+rVV10, the best at each charge that the defect held. A relaxation stops, often at its first step in the second functional, once it is predicted to gain under 4 meV more in the first or 8 meV in the second, and that gain is counted. One that runs out of steps may have up to 50 meV left. The size correction (after Kumagai and Oba) uses a static permittivity taken as 15.7 to 19.2 by axis. In our DFT code's perturbation theory with r²SCAN a polar vibration is too near zero in frequency to fix the permittivity, and that vibration is taken as real and very soft. That functional gives this crystal a direct gap of only 0.20 eV, so the permittivity is a rough one, from a coarse k-mesh that avoids the points of high symmetry. Of three sites it is on the one that is lowest at a charge of +1, by 0.07 and 0.31 eV in PBEsol. Its other charges were started only there, and on another site its levels may differ.", "VASP then ran HSE06 on two of the defect's structures and on the perfect cell, with the atoms held. Those are the states that were stable in r²SCAN or might become so, and the hybrid hasn't tested any other charge. The valence-band top is the perfect cell's highest level, moved by r²SCAN's step from its k-point to the true top, and the gap of 0.5 eV is HSE06's by our DFT code. These values leave out spin–orbit coupling, which narrows the ground state's gap by 0.09 eV.", "As the Fermi level rises through the gap, the defect's charge goes from +1 to 0. (+1/0) is shallow: no deeper state of its electron was found, and a hydrogen-like model with a calculated band mass of 0.24 free-electron masses binds it by roughly 0.011 eV. No negative state was found to be stable in the gap.", "Counting from the valence-band top, the study from r²SCAN+rVV10's energies, in the same gap, has (+1/0) shallow, about 0.011 eV from the conduction-band bottom by a hydrogen-like model.", "At a charge of +1, it has 4 Te at 3.08 to 3.13 Å and 4 Ag at 3.45 Å, where Ag had 4 Te at 2.81 to 3.00 Å and 4 Ag at 3.10 Å, and lies 0.3 Å off the site.", "In HSE06 some of the charge is in a band at a charge of 0, so that state is left out.", "At a charge of −1 the extra electrons spread widely from each of the search's usual starting structures that settled in PBEsol, whose conduction band lies too low. So three distorted starting structures were relaxed again at a k-point where that band lies 0.33 eV higher. None gave a settled structure with those electrons localised in the gap. A DX centre isn't ruled out.", "These further numbers aren't settled. A state at a charge of 0 isn't counted, since some of the charge is in a band. If it is counted, then by HSE06's own states, at +1 and 0, (+1/0) lies 0.27 eV inside the conduction band. The energy of so spread an electron depends on the cell. At its one k-point, the perfect crystal's lowest empty level lies 0.30 eV above the conduction-band bottom, and the electron gains up to 0.04 eV by exchange with itself."], "on_the_method": {"known_error": "Twenty donors' levels were 0.13 eV from measured ones on average, but the eight deeper than 0.1 eV were 0.3 off and the worst 1.2."}}, "run_times": {"this_property": ["Our DFT code, r²SCAN single point (36 atoms, 12 k-points): 41 s on 4 vCPUs (AMD EPYC).", "Our DFT code, r²SCAN single point (36 atoms, 40 k-points): 25 s on 16 vCPUs (AMD EPYC).", "Our DFT code, r²SCAN single point with band energies, 2 runs (36 atoms, 32 k-points): 27 s (bands at 3 k-points) and 40 s (bands at 33 k-points) on 16 vCPUs.", "Our DFT code, HSE06 single point, 2 runs (36 atoms, 6 k-points): 3.0 to 3.5 min each on 32 vCPUs (Intel Xeon).", "Our DFT code, HSE06 single point with band energies (36 atoms, 6 k-points, bands at 3 k-points): 6.0 min on 32 vCPUs (Intel Xeon).", "Our DFT code, r²SCAN single point with band energies (36 atoms, 20 k-points, bands at 4 k-points): 49 s on 16 vCPUs (Intel Xeon).", "Our DFT code, r²SCAN DFPT permittivity and Born charges with their ground state (36 atoms, 12 k-points): 21 min on 16 vCPUs (AMD EPYC).", "Our DFT code, r²SCAN DFPT Γ-point phonons with their ground state (36 atoms, 12 k-points): 8.6 h on 16 vCPUs (Intel Xeon).", "pydefect, finite-size charge corrections, 10 runs: 2 to 3 s each on 4 vCPUs, summing to 23 s.", "Its runs, timed or not, include those on the perfect crystal, and the semilocal search for the defect's structures."]}}